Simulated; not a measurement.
{"formula": "TeSe3O9", "space_group": "Cc", "property": "infrared spectrum", "method": {"name": "r²SCAN, from the harmonic vibrations at Γ and the Born charges", "program": "dft", "known_error": "In our tests of r²SCAN on 200 measured infrared and Raman lines of 41 crystals, half of the frequencies were within 1.6% and nine in ten within 7%, soft ones worst, but no intensity was compared with a measurement."}, "notes": ["By symmetry, the optical modes are 37A′ + 38A″, seen in both Raman and infrared spectra.", "Only a few kinds of bond are examined in naming a mode's motion, so it may also stretch others.", "The lines are at their harmonic, transverse frequencies. Stability away from Γ wasn't calculated. Intensities are areas, averaged over directions and for a mole of the formula as it's written. A relative one has the largest as 100. Brackets give the direction of the field that is absorbed. Only the main shares of the kinetic energy are given.", "The values leave out spin–orbit coupling.", "The remaining notes are on the crystal's structure and ground state.", "The gap in r²SCAN is typically 20 to 30% too narrow, by our tests."], "caution": "The crystal's structure or ground state is in some doubt; see the notes after the results.", "values": {"infrared_active_lines": 75, "strongest_line_cm-1": 601, "its_intensity_km_per_mol": 1521, "total_intensity_km_per_mol": 10461, "highest_polar_longitudinal_frequency_cm-1": 960, "lines": [{"frequency_cm-1": 37, "symmetry": "A″ (∥ b)", "relative_intensity": 0, "raman_active": true, "kinetic_energy": "Se 54%, O 42%"}, {"frequency_cm-1": 59, "symmetry": "A′ (⊥ b)", "relative_intensity": 3, "raman_active": true, "kinetic_energy": "Se 47%, O 41%"}, {"frequency_cm-1": 66, "symmetry": "A″ (∥ b)", "relative_intensity": 0, "raman_active": true, "kinetic_energy": "Se 60%, O 27%"}, {"frequency_cm-1": 75, "symmetry": "A′ (⊥ b)", "relative_intensity": 0, "raman_active": true, "kinetic_energy": "Se 51%, O 41%"}, {"frequency_cm-1": 79, "symmetry": "A″ (∥ b)", "relative_intensity": 1, "raman_active": true, "kinetic_energy": "Se 50%, O 26%, Te 24%"}, {"frequency_cm-1": 85, "symmetry": "A′ (⊥ b)", "relative_intensity": 0, "raman_active": true, "kinetic_energy": "Se 50%, O 30%, Te 21%"}, {"frequency_cm-1": 93, "symmetry": "A″ (∥ b)", "relative_intensity": 0, "raman_active": true, "kinetic_energy": "Se 36%, O 36%, Te 29%"}, {"frequency_cm-1": 99, "symmetry": "A′ (⊥ b)", "relative_intensity": 0, "raman_active": true, "kinetic_energy": "Se 54%, O 42%"}, {"frequency_cm-1": 111, "symmetry": "A′ (⊥ b)", "relative_intensity": 1, "raman_active": true, "kinetic_energy": "Se 51%, O 34%"}, {"frequency_cm-1": 123, "symmetry": "A″ (∥ b)", "relative_intensity": 0, "raman_active": true, "kinetic_energy": "Se 72%, O 23%"}, {"frequency_cm-1": 126, "symmetry": "A′ (⊥ b)", "relative_intensity": 3, "raman_active": true, "kinetic_energy": "O 62%, Se 37%"}, {"frequency_cm-1": 131, "symmetry": "A″ (∥ b)", "relative_intensity": 4, "raman_active": true, "kinetic_energy": "O 51%, Se 48%"}, {"frequency_cm-1": 145, "symmetry": "A″ (∥ b)", "relative_intensity": 0, "raman_active": true, "kinetic_energy": "O 66%, Se 28%"}, {"frequency_cm-1": 147, "symmetry": "A′ (⊥ b)", "relative_intensity": 2, "raman_active": true, "kinetic_energy": "O 55%, Se 29%, Te 16%"}, {"frequency_cm-1": 157, "symmetry": "A″ (∥ b)", "relative_intensity": 0, "raman_active": true, "kinetic_energy": "O 59%, Se 27%"}, {"frequency_cm-1": 164, "symmetry": "A′ (⊥ b)", "relative_intensity": 2, "raman_active": true, "kinetic_energy": "O 62%, Se 37%"}, {"frequency_cm-1": 166, "symmetry": "A″ (∥ b)", "relative_intensity": 0, "raman_active": true, "kinetic_energy": "Se 58%, O 39%"}, {"frequency_cm-1": 175, "symmetry": "A″ (∥ b)", "relative_intensity": 1, "raman_active": true, "kinetic_energy": "O 77%"}, {"frequency_cm-1": 176, "symmetry": "A′ (⊥ b)", "relative_intensity": 0, "raman_active": true, "kinetic_energy": "O 67%, Se 19%"}, {"frequency_cm-1": 189, "symmetry": "A″ (∥ b)", "relative_intensity": 3, "raman_active": true, "kinetic_energy": "O 87%"}, {"frequency_cm-1": 189, "symmetry": "A′ (⊥ b)", "relative_intensity": 9, "raman_active": true, "kinetic_energy": "Se 59%, O 29%"}, {"frequency_cm-1": 197, "symmetry": "A′ (⊥ b)", "relative_intensity": 15, "raman_active": true, "kinetic_energy": "Se 49%, O 49%"}, {"frequency_cm-1": 200, "symmetry": "A″ (∥ b)", "relative_intensity": 0, "raman_active": true, "kinetic_energy": "O 69%, Se 25%"}, {"frequency_cm-1": 203, "symmetry": "A′ (⊥ b)", "relative_intensity": 4, "raman_active": true, "kinetic_energy": "O 47%, Se 31%, Te 22%"}, {"frequency_cm-1": 210, "symmetry": "A″ (∥ b)", "relative_intensity": 3, "raman_active": true, "kinetic_energy": "O 46%, Se 43%"}, {"frequency_cm-1": 223, "symmetry": "A′ (⊥ b)", "relative_intensity": 3, "raman_active": true, "kinetic_energy": "O 85%"}, {"frequency_cm-1": 228, "symmetry": "A′ (⊥ b)", "relative_intensity": 27, "raman_active": true, "kinetic_energy": "O 69%, Se 16%, Te 15%"}, {"frequency_cm-1": 228, "symmetry": "A″ (∥ b)", "relative_intensity": 20, "raman_active": true, "kinetic_energy": "O 69%, Se 29%"}, {"frequency_cm-1": 240, "symmetry": "A″ (∥ b)", "relative_intensity": 2, "raman_active": true, "kinetic_energy": "O 73%, Se 16%"}, {"frequency_cm-1": 241, "symmetry": "A′ (⊥ b)", "relative_intensity": 2, "raman_active": true, "kinetic_energy": "O 88%"}, {"frequency_cm-1": 244, "symmetry": "A″ (∥ b)", "relative_intensity": 0, "raman_active": true, "kinetic_energy": "O 57%, Se 26%, Te 17%"}, {"frequency_cm-1": 247, "symmetry": "A′ (⊥ b)", "relative_intensity": 6, "raman_active": true, "kinetic_energy": "O 70%, Se 23%"}, {"frequency_cm-1": 257, "symmetry": "A″ (∥ b)", "relative_intensity": 15, "raman_active": true, "kinetic_energy": "O 41%, Se 32%, Te 27%"}, {"frequency_cm-1": 270, "symmetry": "A′ (⊥ b)", "relative_intensity": 7, "raman_active": true, "kinetic_energy": "O 81%"}, {"frequency_cm-1": 273, "symmetry": "A″ (∥ b)", "relative_intensity": 3, "raman_active": true, "kinetic_energy": "O 80%"}, {"frequency_cm-1": 281, "symmetry": "A″ (∥ b)", "relative_intensity": 0, "raman_active": true, "kinetic_energy": "O 77%"}, {"frequency_cm-1": 287, "symmetry": "A′ (⊥ b)", "relative_intensity": 17, "raman_active": true, "kinetic_energy": "O 77%"}, {"frequency_cm-1": 301, "symmetry": "A″ (∥ b)", "relative_intensity": 0, "raman_active": true, "kinetic_energy": "O 92%"}, {"frequency_cm-1": 307, "symmetry": "A′ (⊥ b)", "relative_intensity": 15, "raman_active": true, "kinetic_energy": "O 77%"}, {"frequency_cm-1": 313, "symmetry": "A″ (∥ b)", "relative_intensity": 4, "raman_active": true, "kinetic_energy": "O 86%"}, {"frequency_cm-1": 318, "symmetry": "A′ (⊥ b)", "relative_intensity": 2, "raman_active": true, "kinetic_energy": "O 76%, Se 20%"}, {"frequency_cm-1": 321, "symmetry": "A′ (⊥ b)", "relative_intensity": 0, "raman_active": true, "kinetic_energy": "O 83%"}, {"frequency_cm-1": 323, "symmetry": "A″ (∥ b)", "relative_intensity": 3, "raman_active": true, "kinetic_energy": "O 61%, Se 21%, Te 18%"}, {"frequency_cm-1": 338, "symmetry": "A′ (⊥ b)", "relative_intensity": 7, "raman_active": true, "kinetic_energy": "O 65%, Se 25%"}, {"frequency_cm-1": 348, "symmetry": "A″ (∥ b)", "relative_intensity": 11, "raman_active": true, "kinetic_energy": "O 81%"}, {"frequency_cm-1": 400, "symmetry": "A″ (∥ b)", "relative_intensity": 0, "raman_active": true, "kinetic_energy": "O 86%"}, {"frequency_cm-1": 413, "symmetry": "A′ (⊥ b)", "relative_intensity": 0, "raman_active": true, "kinetic_energy": "O 87%"}, {"frequency_cm-1": 437, "symmetry": "A′ (⊥ b)", "relative_intensity": 1, "raman_active": true, "kinetic_energy": "O 87%", "motion": "stretches Se–O"}, {"frequency_cm-1": 457, "symmetry": "A′ (⊥ b)", "relative_intensity": 11, "raman_active": true, "kinetic_energy": "O 87%"}, {"frequency_cm-1": 458, "symmetry": "A″ (∥ b)", "relative_intensity": 0, "raman_active": true, "kinetic_energy": "O 88%"}, {"frequency_cm-1": 461, "symmetry": "A″ (∥ b)", "relative_intensity": 2, "raman_active": true, "kinetic_energy": "O 91%"}, {"frequency_cm-1": 473, "symmetry": "A′ (⊥ b)", "relative_intensity": 24, "raman_active": true, "kinetic_energy": "O 81%, Se 16%"}, {"frequency_cm-1": 488, "symmetry": "A″ (∥ b)", "relative_intensity": 4, "raman_active": true, "kinetic_energy": "O 85%"}, {"frequency_cm-1": 501, "symmetry": "A″ (∥ b)", "relative_intensity": 5, "raman_active": true, "kinetic_energy": "O 73%"}, {"frequency_cm-1": 503, "symmetry": "A′ (⊥ b)", "relative_intensity": 25, "raman_active": true, "kinetic_energy": "O 79%, Se 15%"}, {"frequency_cm-1": 507, "symmetry": "A′ (⊥ b)", "relative_intensity": 49, "raman_active": true, "kinetic_energy": "O 86%"}, {"frequency_cm-1": 518, "symmetry": "A″ (∥ b)", "relative_intensity": 6, "raman_active": true, "kinetic_energy": "O 87%"}, {"frequency_cm-1": 545, "symmetry": "A′ (⊥ b)", "relative_intensity": 11, "raman_active": true, "kinetic_energy": "O 90%"}, {"frequency_cm-1": 552, "symmetry": "A″ (∥ b)", "relative_intensity": 12, "raman_active": true, "kinetic_energy": "O 87%", "motion": "stretches Se–O"}, {"frequency_cm-1": 582, "symmetry": "A″ (∥ b)", "relative_intensity": 31, "raman_active": true, "kinetic_energy": "O 94%", "motion": "stretches Se–O"}, {"frequency_cm-1": 593, "symmetry": "A′ (⊥ b)", "relative_intensity": 31, "raman_active": true, "kinetic_energy": "O 95%", "motion": "stretches Se–O"}, {"frequency_cm-1": 596, "symmetry": "A″ (∥ b)", "relative_intensity": 13, "raman_active": true, "kinetic_energy": "O 88%", "motion": "stretches Se–O"}, {"frequency_cm-1": 601, "symmetry": "A′ (⊥ b)", "relative_intensity": 100, "raman_active": true, "kinetic_energy": "O 88%", "motion": "stretches Se–O"}, {"frequency_cm-1": 620, "symmetry": "A′ (⊥ b)", "relative_intensity": 15, "raman_active": true, "kinetic_energy": "O 93%", "motion": "stretches Se–O"}, {"frequency_cm-1": 667, "symmetry": "A″ (∥ b)", "relative_intensity": 56, "raman_active": true, "kinetic_energy": "O 92%", "motion": "stretches Se–O"}, {"frequency_cm-1": 692, "symmetry": "A′ (⊥ b)", "relative_intensity": 15, "raman_active": true, "kinetic_energy": "O 92%", "motion": "stretches Se–O"}, {"frequency_cm-1": 731, "symmetry": "A″ (∥ b)", "relative_intensity": 5, "raman_active": true, "kinetic_energy": "O 91%", "motion": "stretches Se–O"}, {"frequency_cm-1": 784, "symmetry": "A′ (⊥ b)", "relative_intensity": 7, "raman_active": true, "kinetic_energy": "O 89%", "motion": "stretches Se–O"}, {"frequency_cm-1": 786, "symmetry": "A″ (∥ b)", "relative_intensity": 15, "raman_active": true, "kinetic_energy": "O 89%", "motion": "stretches Se–O"}, {"frequency_cm-1": 820, "symmetry": "A′ (⊥ b)", "relative_intensity": 18, "raman_active": true, "kinetic_energy": "O 91%"}, {"frequency_cm-1": 828, "symmetry": "A″ (∥ b)", "relative_intensity": 1, "raman_active": true, "kinetic_energy": "O 89%"}, {"frequency_cm-1": 941, "symmetry": "A′ (⊥ b)", "relative_intensity": 14, "raman_active": true, "kinetic_energy": "O 84%, Se 16%", "motion": "stretches Se–O"}, {"frequency_cm-1": 945, "symmetry": "A″ (∥ b)", "relative_intensity": 3, "raman_active": true, "kinetic_energy": "O 84%, Se 16%", "motion": "stretches Se–O"}, {"frequency_cm-1": 950, "symmetry": "A′ (⊥ b)", "relative_intensity": 6, "raman_active": true, "kinetic_energy": "O 84%, Se 16%", "motion": "stretches Se–O"}, {"frequency_cm-1": 953, "symmetry": "A″ (∥ b)", "relative_intensity": 7, "raman_active": true, "kinetic_energy": "O 84%, Se 16%", "motion": "stretches Se–O"}]}, "structure": {"cell": {"a": 12.935, "b": 8.326, "c": 10.275, "beta": 135.71}, "sites": [["Te", "4a", 0, -0.0566, 0], ["Se", "4a", 0.074, 0.2531, 0.8427], ["Se", "4a", 0.1565, 0.2922, 0.2462], ["Se", "4a", 0.3238, 0.1433, 0.6599], ["O", "4a", 0.0299, 0.4193, 0.1717], ["O", "4a", 0.0587, 0.1014, 0.1817], ["O", "4a", 0.1019, 0.0631, 0.9497], ["O", "4a", 0.2004, 0.1573, 0.6852], ["O", "4a", 0.2494, 0.2951, 0.4947], ["O", "4a", 0.3125, 0.4926, 0.3046], ["O", "4a", 0.4665, 0.2447, 0.857], ["O", "4a", 0.4593, 0.1585, 0.3363], ["O", "4a", 0.451, 0.308, 0.1063]], "relaxed_in": "r²SCAN", "starting_structure": "a calculated one from the Alexandria database"}, "ground_state": {"method": "r²SCAN", "program": "dft", "energy_above_hull_meV_per_atom": 96, "magnetic_order": "none"}, "notes_on_the_results": {"notes": ["The Born charges, as means over directions and each element's atoms, are 5.79 for Te, 3.51 for Se and −1.81 for O. A line's dipole needn't follow from the mean Born charges, since their principal values run from 1.49 to 5.14 for Se and from −4.25 to −0.52 for O.", "The remaining notes are on the crystal's structure and ground state.", "The crystal's relaxation moved far from the starting structure."]}, "run_times": {"this_property": ["r²SCAN DFPT Γ-point phonons, permittivity and Born charges with their ground state (26 atoms, 45 k-points, further k-points of its own for the field's response): 1.8 min on 16 vCPUs (AMD EPYC)."]}}